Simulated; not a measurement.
{"formula": "Pd", "space_group": "Fm-3m", "property": "sound speeds, the Debye temperature, and rough estimates of the thermal conductivity", "method": {"name": "Christoffel's equation for sound, starting from the crystal as relaxed in MS2", "program": "VASP 6.6.1", "run_in": "MS2", "by_quantity": ["Debye temperature, longitudinal speed of sound, transverse speed of sound: MS2, from the elastic constants"], "in_general": "The elastic constants, from strained cells in the ground state's own method, give the speeds and the Debye temperature. Cahill's model gives the conductivity of a glass, and Slack's formula a rough one for the crystal, with no scattering calculated and the anharmonicity guessed from Poisson's ratio. In our test on 51 measured crystals, with r²SCAN's elastic constants, Slack's was typically off by a factor of 2.6, either way. The ground state's own program gives the stresses. Our own scripts fit the elastic constants to them, and apply the published formulas.", "caveats": ["In our tests on magnetic metals, MS2's runs in VASP on one structure settled in states up to 0.17 eV per atom apart."]}, "structure": {"cell": {"a": 3.885}, "sites": [["Pd", "4a", 0, 0, 0]], "relaxed_in": "MS2", "starting_structure": "a measured one from the Crystallography Open Database"}, "values": {"longitudinal_sound_speed_of_a_polycrystal_in_km/s": 4.89, "shear_sound_speed_of_a_polycrystal_in_km/s": 2.32, "Debye_mean_of_the_sound_speeds_in_km/s": 2.59, "highest_sound_speed_in_any_direction_in_km/s": 5.11, "lowest_sound_speed_in_any_direction_in_km/s": 1.91, "acoustic_impedance_of_a_polycrystal_in_MRayl": 59.0, "Debye_temperature_from_the_elastic_constants_in_K": 315, "least_lattice_thermal_conductivity_at_300_K_by_Cahill's_model_in_W/(m_K)": 0.8, "lattice_thermal_conductivity_at_300_K_by_Slack's_formula_in_W/(m_K)": null}, "notes_on_the_results": {"notes": ["Sound, from the elastic constants by VASP's MS2: in a polycrystal 4.89 km/s lengthwise and 2.32 in shear, from a bulk modulus of 202 GPa, a shear modulus of 64.7 GPa and a density of 12.05 g/cm³. Its acoustic impedance is 59.0 MRayl.", "The three waves' speeds in km/s are 4.65, 2.64 and 2.64 along a. Over all directions they range from 1.91 to 5.11.", "Debye temperature: 315 K, from a mean speed of 2.59 km/s, which is over the single crystal's directions and weights the slowest waves most.", "Cahill's model gives 0.80 W/(m K) at 300 K for the conductivity that its lattice would have as a glass, which is roughly the least that it could have.", "In MS2 it is a metal, whose electrons carry and scatter heat, so Slack's estimate is left out."]}, "run_times": {"this_calculation": ["The learned potential PET-OMat, finite-difference Hessian to precondition DFT's relaxation, 3 runs (1 atom): 1 s each on 4 vCPUs (AMD EPYC), summing to 3 s.", "VASP, MS2 relaxation in a fixed cell for the elastic constants, 2 runs (1 atom, 30×30×30 k-mesh, spin-polarised, 1 step): 3.9 to 5.9 min each on 32 vCPUs (AMD EPYC).", "VASP, MS2 relaxation in a fixed cell for the elastic constants (1 atom, 30×30×30 k-mesh, spin-polarised, 1 step): 91 s on 16 vCPUs (AMD EPYC).", "Together these used 5.6 vCPU-hours."]}}